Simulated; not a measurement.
{"subject": "Diffusion of one Co adatom on bare β-Si₃N₄(0001)", "series": ["Adatoms on bare β-Si₃N₄(0001), in which the adatom changes", "Co adatoms on bare faces of compounds and semiconductors, in which the substrate changes"], "substrate": "The cell has H₁₈N₆₀Si₄₅ and one adatom, in 13.16 × 13.16 Å at 120°, and is 22.8 Å high. The slab was cut from the bulk crystal, with five atomic planes. Its lowest layers are held at the bulk's places, and their cut bonds are capped with H. Its top was annealed with the learned potential PET-MAD-S 1.6, and r²SCAN+rVV10 then chose among several forms. Its lattice constants are r²SCAN+rVV10's. This is the cleaved face, whose threefold Si and twofold N atoms have states in the gap. The crystal's own narrow channels run straight through the slab, to its held back. So a structure in which the slab's atoms have moved far can count some of that gain as binding. The clean slab was relaxed in each semilocal method, also from one random shake, which found nothing lower by over 0.02 eV.", "method": {"r²SCAN+rVV10": "Plane-wave PAW in the DFT code, with a cutoff of 510 eV (the middle of a smooth one), 2 × 2 k-points centred on Γ, Gaussian smearing of 0.01 eV extrapolated to zero, and a dipole correction. Spin is collinear, with a free moment. Each site and saddle is converged to 0.03 eV/Å on DFT's own forces, and each saddle's DFT curvature along its path is negative or nearly zero, unless a doubt says otherwise. Forces had an SCF tolerance of 1e-6 eV an atom, which is looser than the default. Each energy had the default, and the program's search for lower electronic states.", "rev-vdW-DF2": "Converged in the same way in the same cell, with a cutoff of 510 eV. r²SCAN+rVV10's points didn't give its barriers, so it had a search of its own, from those paths.", "PBEsol": "Converged in the same way in the same cell, with a cutoff of 510 eV. r²SCAN+rVV10's points didn't give its barriers, so it had a search of its own, from those paths.", "HSE06+D3(BJ)": "Single points on r²SCAN+rVV10's structures, at 510 eV, with the search for lower electronic states. D3 has its published weights, under which its coefficients can jump along a path, so the barriers are HSE06's without it. Only each route's highest saddle was repeated.", "search": "The learned potential PET-OMat-S v1.0.0, corrected to this case's 241 r²SCAN+rVV10 points, proposed the structures. From 17 unlike places it found 3 sites and traced 5 paths between sites. Exchange with the surface's atoms isn't covered. Every energy here is DFT's, but which sites a saddle joins, and the stability of each point in other directions, rest on that corrected potential. Further rounds let routes stop at minima beneath the surface that lie above the lowest site, but DFT converged no lower route, so the sites and routes are the earlier rounds'.", "left_out": "The energies have no zero-point or thermal part, and no spin–orbit coupling. The cell is neutral, and the surface has no defects but those named."}, "known_errors": ["Against 87 measured barriers on flat faces, mostly of metals, r²SCAN+rVV10's median error is 26% (0.08 eV), more often too high than too low, which misses our mark of 20%. Between cases that share an adatom or a substrate and differ by over 0.1 eV, it has the right order in 169 of 186 pairs, with a mean error of 47% of the mean difference. The measurements have errors too, and those of different laboratories sometimes differ severalfold. Only 9 of them aren't on metals (Ge(001), Si(001), TiO2(110), graphene), and there the median error is 31% (0.09 eV), or 26% in PBEsol.", "Against 26 measured adsorption energies of metal atoms, nearly all on metals, r²SCAN+rVV10's median error is 26% (0.53 eV; always guessing the measured median gives 15%), and it binds too strongly in 21. That misses our mark of 10%.", "A harder search from other starts, begun on another potential, was made for 19 random cases of this sort (4 slower ones, on the less symmetric faces above all, had not ended, and may do worse). It changed 1 of 18 barriers by over 0.03 eV (+0.12 eV), and 3 more had a value in only one of the searches. Rearranged structures are only met by chance, and it met one over 0.1 eV below the usual search's lowest in 4 of those cases. In one its lowest site was 0.1 eV (3%) lower.", "Thicker or wider slabs of this sort weren't tried with an adatom."], "meanings": "An adsorption energy is from the clean slab and the free atom, and is negative where the atom binds. A barrier for hopping is the highest saddle on the lowest route that was found from the adatom's lowest site to a copy of it, less that site's energy. A structure counts as rearranged, and not as a site, if an atom of the slab has left its place, or if the adatom lies over 2 Å below where it would touch the slab from above (by covalent radii).", "doubts": ["Some of these results are doubtful; see the notes after them."], "energies_eV": {"barrier for hopping, in the easiest direction": {"r²SCAN+rVV10": 1.243, "rev-vdW-DF2": 1.479, "PBEsol": 1.71, "HSE06": 1.087}, "adsorption energy": {"r²SCAN+rVV10": -4.592, "rev-vdW-DF2": -4.527, "PBEsol": -5.119, "HSE06+D3(BJ)": -4.002}, "adsorption energy in the rearranged structure": {"r²SCAN+rVV10": -4.633}}, "agreement_between_methods": ["The barrier for hopping spans 0.623 eV among these 4 methods, or 45% of their mean size.", "The adsorption energy spans 1.117 eV among these 4 methods, or 24% of their mean size.", "They agree on the sign of each energy that more than one of them gives."], "rates_per_second": {"about": "At 25, 100, 250 and 400 °C, for crossing one copy of that saddle from the site that its barrier counts from, by transition-state theory with no tunnelling or recrossing. Every method takes r²SCAN+rVV10's prefactors, which treat the adatom alone, on a held slab, as a quantum harmonic oscillator. The prefactors haven't been checked against measurements, and an error of 0.1 eV in a barrier changes a rate 49-fold at 25 °C and 5.6-fold at 400 °C.", "hopping, in the easiest direction": {"prefactor": "4.6e12, 4.5e12, 4.5e12, 4.4e12 (from vibrations of 3.9, 5.5 and 7.6 THz at the site, and 5.6 and 6.6 THz across the saddle)", "r²SCAN+rVV10": "4.4e-9, 7.3e-5, 4.7e0, 2.2e3", "rev-vdW-DF2": "4.6e-13, 4.8e-8, 2.5e-2, 3.8e1", "PBEsol": "5.7e-17, 3.6e-11, 1.5e-4, 7.0e-1", "HSE06": "1.9e-6, 9.4e-3, 1.5e2, 3.2e4", "fastest_over_slowest": "3.4e10, 2.6e8, 1.0e6, 4.6e4"}}, "routes_in_r²SCAN+rVV10": {"barrier for hopping, in the easiest direction": "Routes of this height span the whole plane. On the corrected potential one of them has 6 moves, of 2.8, 0.4, 1.9, 0.4, 2.8 and 0.6 Å, and advances by (6.6, -3.8) Å."}, "sites_and_saddles_in_r²SCAN+rVV10": {"lowest site": {"nearest_neighbours_A": "1 N at 1.93, 1 N at 2.04, 1 Si at 2.34, 1 N at 2.48, 1 Si at 2.60", "height_over_the_clean_slab's_outermost_atom_A": 0.16, "most_displaced_atom_of_the_slab": "N, by 0.36 Å", "adatom's_Bader_charge_e": 0.78, "adatom's_Hirshfeld_moment_muB": 1.96, "cell's_moment_muB": 1.0, "highest_filled_and_lowest_empty_level_at_the_sampled_k_points_from_the_vacuum_eV": {"r²SCAN+rVV10": [-5.47, -3.9], "HSE06+D3(BJ)": [-5.8, -3.22]}, "atoms_around_the_adatom_A": "Co 0.00 0.00 0.00; N 0.05 1.87 -0.47; N -1.35 -1.47 -0.44; Si -2.28 -0.08 -0.48; N 2.18 -1.11 -0.41; Si 1.72 1.90 -0.41; N -2.04 0.83 -1.93; Si -0.92 2.15 -1.85; Si 1.62 -2.61 -0.66; N 2.33 1.21 -1.89; Si -1.19 -2.46 -1.82; N 0.52 -2.80 -1.93; Si 2.92 -0.41 -1.80; N 0.05 2.13 -3.32; N -1.65 -1.62 -3.31; N -4.04 -0.26 -0.16; Si -2.41 -0.06 -3.35"}, "saddle of the hop": {"energy_over_the_lowest_site_eV": 1.243, "nearest_neighbours_A": "1 N at 1.88, 1 Si at 2.28", "height_over_the_clean_slab's_outermost_atom_A": 0.84, "most_displaced_atom_of_the_slab": "Si, by 0.32 Å", "adatom's_Bader_charge_e": 0.52, "adatom's_Hirshfeld_moment_muB": 2.36, "cell's_moment_muB": 3.0, "highest_filled_and_lowest_empty_level_at_the_sampled_k_points_from_the_vacuum_eV": {"r²SCAN+rVV10": [-5.04, -4.06], "HSE06+D3(BJ)": [-5.32, -3.9]}, "adatom's_rough_share_of_the_motion_along_the_path": 0.68, "atoms_around_the_adatom_A": "Co 0.00 0.00 0.00; N 0.52 1.45 -1.08; Si -1.85 -0.80 -1.06; N -1.14 -2.29 -1.07; Si 2.15 1.40 -1.27; Si -0.49 1.47 -2.52; N -1.53 0.11 -2.56; N 2.86 -1.88 -1.05; N 2.75 0.51 -2.57; N -3.64 -0.92 -0.83; Si -0.77 -3.13 -2.47; N -1.46 2.88 -2.49; Si 2.09 -3.26 -1.31; N 2.93 2.88 -0.84"}, "rearranged structure": {"energy_over_the_lowest_site_eV": -0.041, "nearest_neighbours_A": "1 N at 2.00, 1 N at 2.01, 1 N at 2.10, 1 Si at 2.39", "height_over_the_clean_slab's_outermost_atom_A": 0.07, "most_displaced_atom_of_the_slab": "Si, by 1.73 Å, with its neighbours 1 N at 1.67, 1 N at 1.69, 1 N at 1.71 Å", "adatom's_Bader_charge_e": 0.92, "adatom's_Hirshfeld_moment_muB": 2.16, "cell's_moment_muB": 1.0, "highest_filled_and_lowest_empty_level_at_the_sampled_k_points_from_the_vacuum_eV": {"r²SCAN+rVV10": [-5.58, -4.2]}, "atoms_around_the_adatom_A": "Co 0.00 0.00 0.00; N 1.90 -0.52 -0.36; N -1.81 -0.80 -0.38; N -0.25 2.05 -0.38; Si 1.19 -2.03 -0.40; N 0.22 -2.24 -1.83; Si -1.47 -1.84 -1.72; Si -2.90 0.44 -0.60; Si 1.29 2.68 -0.48; Si 2.66 0.21 -1.71; N 2.13 1.87 -1.76; Si -1.16 2.63 -1.72; N -2.39 1.42 -1.87; N -1.88 -1.04 -3.23; N 2.18 -0.63 -3.20; Si 1.22 -2.08 -3.25; N 2.11 -3.48 -0.11; N -0.17 2.66 -3.21"}}, "in_the_other_searches": {"rev-vdW-DF2": {"lowest site": {"nearest_neighbours_A": "1 N at 1.92, 1 N at 2.05, 1 Si at 2.32, 1 N at 2.44, 1 Si at 2.49", "size_of_the_adatom's_moment_muB": 1.48}, "saddle of the easiest hop": {"nearest_neighbours_A": "1 N at 1.90, 1 N at 2.13, 1 Si at 2.49", "size_of_the_adatom's_moment_muB": 1.93}}, "PBEsol": {"lowest site": {"nearest_neighbours_A": "1 N at 1.90, 1 N at 2.05, 1 Si at 2.32, 1 N at 2.33, 1 Si at 2.44", "size_of_the_adatom's_moment_muB": 1.41}, "saddle of the easiest hop": {"nearest_neighbours_A": "1 N at 1.88, 1 N at 2.09, 1 Si at 2.43", "size_of_the_adatom's_moment_muB": 1.9}}}, "clean_surface": {"band_edges_on_a_Γ_centred_3x3_mesh_from_the_vacuum_eV": {"r²SCAN+rVV10": [-6.19, -3.34], "HSE06+D3(BJ)": [-6.75, -3.02]}, "the_same_at_the_k_points_of_the_adatom's_runs,_which_can_miss_the_edges": {"r²SCAN+rVV10": [-6.19, -3.35], "HSE06+D3(BJ)": [-6.75, -3.03]}}, "free_atom": {"moment_muB": {"r²SCAN+rVV10": 3.0, "rev-vdW-DF2": 3.0, "PBEsol": 3.0, "HSE06+D3(BJ)": 3.0}}, "notes_on_the_results": {"doubts": ["The search met a structure in which the atom has gone beneath the surface, or displaced or reacted with its atoms, and which is 0.04 eV lower in r²SCAN+rVV10. So any barriers are those of a metastable adatom, and the barrier to that structure, which wasn't calculated, may be lower.", "In r²SCAN+rVV10 and HSE06+D3(BJ) the spin differs between a site and its saddle. The barrier assumes that it changes freely, and a crossing of the two states elsewhere on the path could lie higher."]}, "run_times": ["r²SCAN+rVV10 relaxation of a clean slab (123 atoms): 97 s on 16 vCPUs (AMD EPYC).", "search for sites and paths on the learned potential PET-OMat-S v1.0.0 (124 atoms): 147 s on 16 vCPUs (AMD EPYC).", "r²SCAN+rVV10 single points that steer the search in the DFT code, 15 runs (124 atoms): 194 to 1,099 s each on 16 vCPUs (AMD EPYC, AMD EPYC 9755, Intel Xeon, Intel Xeon 6975P-C).", "search for sites and paths on the learned potential PET-OMat-S v1.0.0, corrected to the DFT points so far, 26 runs (124 atoms): 328 to 10,710 s each on 16 vCPUs (AMD EPYC, Intel Xeon).", "r²SCAN+rVV10 points that settle a minimum, and its search for lower states, in the DFT code, 6 runs (124 atoms): 624 to 3,692 s each on 16 vCPUs (AMD EPYC, Intel Xeon, Intel Xeon Platinum 8259CL).", "r²SCAN+rVV10 points that settle a saddle, and its search for lower states, in the DFT code, 4 runs (124 atoms): 854 to 6,403 s each on 16 vCPUs (AMD EPYC, AMD EPYC 9755, Intel Xeon).", "r²SCAN+rVV10 single points that steer the search in the DFT code, 3 runs (124 atoms): 18 to 34 s each on one H100.", "r²SCAN+rVV10 points that settle a minimum, and its search for lower states, in the DFT code, 3 runs (124 atoms): 64 to 157 s each on one H100.", "r²SCAN+rVV10 points that settle a saddle, and its search for lower states, in the DFT code, 11 runs (124 atoms): 60 to 438 s each on one H100.", "r²SCAN+rVV10 single point of a clean slab, with the search for lower states, in the DFT code (123 atoms): 93 s on 16 vCPUs (AMD EPYC).", "r²SCAN+rVV10 states of a free atom in the DFT code (1 atoms): 152 s on 8 vCPUs (AMD EPYC).", "r²SCAN+rVV10 single point of a clean slab, for its band edges, in the DFT code (123 atoms): 9 s on one H200.", "r²SCAN+rVV10 single points for the adatom's vibrations in the DFT code, 2 runs (124 atoms): 568 to 678 s each on 16 vCPUs (AMD EPYC 9755, Intel Xeon 6975P-C).", "rev-vdW-DF2 relaxation of a clean slab, 2 runs (123 atoms): 43 to 146 s each on 16 vCPUs (AMD EPYC).", "rev-vdW-DF2 single point of a clean slab, with the search for lower states, in the DFT code (123 atoms): 86 s on 16 vCPUs (AMD EPYC).", "rev-vdW-DF2 states of a free atom in the DFT code (1 atoms): 67 s on 8 vCPUs (AMD EPYC).", "rev-vdW-DF2 points that settle a minimum, and its search for lower states, in the DFT code, 3 runs (124 atoms): 202 to 711 s each on 16 vCPUs (AMD EPYC, AMD EPYC 9755).", "rev-vdW-DF2 points that settle a saddle, and its search for lower states, in the DFT code, 3 runs (124 atoms): 331 to 1,845 s each on 16 vCPUs (AMD EPYC, Intel Xeon).", "rev-vdW-DF2 single points that steer the search in the DFT code, 4 runs (124 atoms): 146 to 337 s each on 16 vCPUs (AMD EPYC 9755, Intel Xeon).", "PBEsol relaxation of a clean slab, 2 runs (123 atoms): 29 to 96 s each on 16 vCPUs (AMD EPYC).", "PBEsol single point of a clean slab, with the search for lower states, in the DFT code (123 atoms): 79 s on 16 vCPUs (AMD EPYC).", "PBEsol states of a free atom in the DFT code (1 atoms): 52 s on 8 vCPUs (AMD EPYC).", "PBEsol points that settle a minimum, and its search for lower states, in the DFT code, 3 runs (124 atoms): 402 to 1,528 s each on 16 vCPUs (AMD EPYC, AMD EPYC 9755, Intel Xeon).", "PBEsol points that settle a saddle, and its search for lower states, in the DFT code, 6 runs (124 atoms): 193 to 3,357 s each on 16 vCPUs (AMD EPYC, Intel Xeon).", "PBEsol single points that steer the search in the DFT code, 12 runs (124 atoms): 81 to 698 s each on 16 vCPUs (AMD EPYC, AMD EPYC 9755, Intel Xeon).", "HSE06+D3(BJ) single point of a clean slab, with the search for lower states, in the DFT code (123 atoms): 34 s on one H100.", "HSE06+D3(BJ) states of a free atom in the DFT code (1 atoms): 136 s on 8 vCPUs (AMD EPYC).", "HSE06+D3(BJ) single point of a clean slab, for its band edges, in the DFT code (123 atoms): 9 s on one H100.", "HSE06+D3(BJ) single points, with the search for lower states, in the DFT code (124 atoms): 106 s on one H100."]}